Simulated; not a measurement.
{"formula": "Ag3SiF7", "space_group": "Cm", "property": "Pockels effect", "method": {"name": "r²SCAN perturbation theory for χ⁽²⁾, the Raman tensors, the Born charges and the vibrations at Γ, in a clamped cell at 0 K and at low optical frequency", "program": "The DFT code, with our own scripts for combining those by Veithen, Gonze and Ghosez's formula", "known_error": "In our tests on ten bulk crystals with gaps over 1.5 eV in r²SCAN, a main entry was typically 16% from the measured one and 0.6 to 1.3 times it, but three or four times off against films of AlN and GaN, and other entries were rougher."}, "notes": ["r is in Voigt's notation, with x along a, y along b and z normal to both. Symmetry gives the entries that aren't listed, and all change sign in the inverted crystal.", "Each largest value is over all polarisations of the light and directions of the field. The field's sense, which isn't given, is the one that makes r positive, and its parts' signs follow that.", "A field E changes the refractive index n by −n³rE/2.", "The electrons' and the ions' parts are given for the six largest entries only.", "The remaining notes are on the crystal's structure and ground state.", "r²SCAN puts Cu's and Ag's filled d levels too high, so such a compound's gap is typically 1 to 2 eV too narrow, and can close."], "caution": "The crystal's structure or ground state is in some doubt; see the notes after the results.", "structure": {"cell": {"a": 7.152, "b": 7.198, "c": 5.945, "beta": 111.52}, "sites": [["Ag", "2a", 0, 0, 0], ["Ag", "4b", 0.0599, 0.2254, 0.4437], ["Si", "2a", 0.5027, 0, 0.9668], ["F", "2a", -0.0767, 0, 0.5881], ["F", "2a", 0.3993, 0, 0.1877], ["F", "2a", 0.6093, 0, 0.7573], ["F", "4b", 0.168, 0.3337, 0.1284], ["F", "4b", 0.3427, 0.1677, 0.8193]], "relaxed_in": "r²SCAN", "starting_structure": "a calculated one from the Alexandria database"}, "values": {"largest_r_pm_per_V": 4.24, "largest_n3r_pm_per_V": 21.8, "largest_n3r_over_the_permittivity_along_the_field_pm_per_V": 1.94, "of_the_largest_r": {"light_polarised": "along c", "field": "at θ = 82° from z and φ = 180° from x", "electrons_part_pm_per_V": 1.58, "ions_part_pm_per_V": 2.66, "clamped_permittivity_along_the_field": 11.2, "vibrations_that_give_most": [{"frequency_cm-1": 75, "part_pm_per_V": 2.06, "kinetic_energy": "86% on Ag and 13% on F"}, {"frequency_cm-1": 62, "part_pm_per_V": 1.7, "kinetic_energy": "75% on Ag and 22% on F"}, {"frequency_cm-1": 44, "part_pm_per_V": -1.04, "kinetic_energy": "81% on Ag and 16% on F"}]}, "r_pm_per_V": {"r31": 3.87, "r11": 1.51, "r21": -1.3, "r23": 1.01, "r51": -0.95, "r53": 0.67, "r42": 0.56, "r13": -0.4, "r62": 0.35, "r33": -0.05}, "electrons_parts_pm_per_V": {"r31": 1.33, "r11": 0.54, "r21": -0.5, "r23": 0.1, "r51": -0.11, "r53": 1.4}, "ions_parts_pm_per_V": {"r31": 2.54, "r11": 0.98, "r21": -0.81, "r23": 0.91, "r51": -0.84, "r53": -0.73}, "refractive_indices_for_light_polarised": {"at θ = 71° from z and φ = 0° from x": 1.634, "along b": 1.688, "at θ = 19° from z and φ = 180° from x": 1.726}}, "ground_state": {"method": "r²SCAN", "program": "dft", "energy_above_hull_meV_per_atom": 26, "magnetic_order": "none"}, "notes_on_the_results": {"notes": ["The electrons' response keeps r²SCAN's own gap, which is about 1.7 eV on its k-mesh, though a mesh can miss the band edges. The cell is clamped, as above its acoustic resonances, so the part that a piezoelectric strain adds is left out.", "An assumed error of 0.06 eV/Å² in the force constants could change the largest r by about 0.47 pm/V.", "The product n³r is largest for about the same light and field as r.", "The ratio of n³r to the clamped permittivity along the field is largest for about the same light and field as r.", "The remaining notes are on the crystal's structure and ground state.", "The crystal's relaxation moved far from the starting structure."]}, "run_times": {"this_property": ["r²SCAN DFPT Raman tensors and χ⁽²⁾ with their ground state (11 atoms, 100 k-points, further k-points of its own for the field's response): 2.3 min on 16 vCPUs (AMD EPYC).", "r²SCAN DFPT Γ-point phonons, permittivity and Born charges with their ground state (11 atoms, 96 k-points, further k-points of its own for the field's response): 48 s on 16 vCPUs (AMD EPYC).", "Together these used 49 vCPU-minutes."]}}